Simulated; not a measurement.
{"formula": "CaLaON", "space_group": "P4/mmm", "property": "electronic permittivity and Born charges", "method": {"name": "HSE06 perturbation theory, with the ions held, on the structure from r²SCAN", "program": "dft", "known_error": "In our tests of HSE06 on 19 crystals without moments, the electronic permittivity was typically 2% from the measured one, and at worst 35% too low."}, "notes": ["The indices and the reflectance, at normal incidence, hold well below the gap and above the vibrations, and the polarisability is by Clausius and Mossotti's relation. A single permittivity is a mean over directions, and the single index and the reflectance follow from the mean electronic permittivity. The principal indices are listed lowest first, and the birefringence is their spread.", "Tensors have x along a and y in the plane of a and b, and a Born tensor is that of the atom at its site's listed position, with a row for each direction of the field.", "The structure's stability wasn't tested in HSE06."], "caution": "Some of these results are doubtful; see the notes after them.", "values": {"electronic_permittivity": 5.51, "refractive_index": 2.35, "principal_refractive_indices": [2.206, 2.416, 2.416], "birefringence": 0.21, "reflectance_below_the_gap": 0.162, "electronic_polarisability_Å3_per_formula_unit": 9.54, "electronic_permittivity_tensor": [[5.84, 0, 0], [0, 5.84, 0], [0, 0, 4.87]], "born_charges_e": [{"site": "Ca", "mean": 2.36, "tensor": [[2.2, 0, 0], [0, 2.2, 0], [0, 0, 2.67]]}, {"site": "La", "mean": 4.37, "tensor": [[4.65, 0, 0], [0, 4.65, 0], [0, 0, 3.81]]}, {"site": "O", "mean": -2.62, "tensor": [[-2.16, 0, 0], [0, -2.16, 0], [0, 0, -3.54]]}, {"site": "N", "mean": -4.1, "tensor": [[-4.68, 0, 0], [0, -4.68, 0], [0, 0, -2.94]]}]}, "structure": {"cell": {"a": 3.635, "c": 5.031}, "sites": [["Ca", "1a", 0, 0, 0], ["La", "1d", 0.5, 0.5, 0.5], ["O", "1c", 0.5, 0.5, 0], ["N", "1b", 0, 0, 0.5]], "relaxed_in": "r²SCAN", "starting_structure": "a calculated one from the Open Quantum Materials Database"}, "ground_state": {"method": "r²SCAN", "program": "dft", "energy_above_hull_meV_per_atom": 71, "magnetic_order": "none"}, "notes_on_the_results": {"notes": ["Where the gap without exact exchange is narrow or closed, as it is here, HSE06's electronic permittivity can be far off.", "The remaining notes are on the crystal's structure and ground state.", "In r²SCAN, a gap as narrow as this crystal's is often half the real one, or less."]}, "run_times": {"this_property": ["HSE06 single point (4 atoms, 108 k-points): 6 s on 16 vCPUs (AMD EPYC).", "HSE06 DFPT permittivity and Born charges with their ground state (4 atoms, 108 k-points, 1,152-point k-mesh for the field's response in a reduced basis, 2,560-point k-mesh for the sum of the electric susceptibility, 4×4×4 k-mesh for the exact exchange in that response): 4.5 min on 16 vCPUs (AMD EPYC).", "Together these used 73 vCPU-minutes."]}}